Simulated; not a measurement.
{"property": "capture of carriers at a defect's level", "host": "Hf₀.₅Zr₀.₅O₂ in hafnia's polar orthorhombic form, with Hf and Zr in alternate (001) planes", "formula": "HfZrO4", "space_group": "Pc", "defect": "Y on a site of Hf next to Y on a site of Zr", "symbol": "Y_Hf–Y_Zr", "level": "(+2/+1)", "series": ["Capture at the levels of Y_Hf–Y_Zr in Hf₀.₅Zr₀.₅O₂ in hafnia's polar orthorhombic form, with Hf and Zr in alternate (001) planes", "Capture at the (+2/+1) level of Y_Hf in Hf₀.₅Zr₀.₅O₂ in hafnia's polar orthorhombic form, with Hf and Zr in alternate (001) planes, alone and with a neighbouring defect", "Capture at the (+2/+1) level of Y_Zr in Hf₀.₅Zr₀.₅O₂ in hafnia's polar orthorhombic form, with Hf and Zr in alternate (001) planes, alone and with a neighbouring defect"], "method": "Every value is calculated by DFT, and not measured, in our plane-wave PAW DFT code. Each is under its method's name: the screened hybrid HSE06; DD-r²SCAN, which is r²SCAN with a share of 1/ε∞ = 0.205 of unscreened exact exchange; the middle-range hybrid HISS; or plain r²SCAN, whose gap is too narrow. The cell has 144 sites, on r²SCAN's lattice, with one mean-value k-point and smooth cutoffs centred on 510 eV (HSE06 and HISS) and 540 eV (DD-r²SCAN and r²SCAN). Each charge's start came from a search of many sites, shapes and spins in r²SCAN and HSE06, on an earlier build. HSE06 relaxed those starts. To find two states that a downhill path joins, one charge's structure is then given the other charge and relaxed. Each method relaxed both states at those spins, and followed each along the line through the minima, with closed shells kept unpolarised. Lower electronic states were searched for at both minima's structures, and not at the other points. The points take a looser SCF tolerance than the default, which moved a test's energy by under 0.2 meV. Where the carrier leaves its orbital on the defect, the difference of the two curves is extended as a straight line. Levels have Kumagai and Oba's correction (Phys. Rev. B 89, 195205), and count from that method's own band edges. The ions beyond the cell are added, as a second vibration that a point charge displaces, to the relaxation energies, Huang–Rhys factors, light, barriers and cross-sections. Cross-sections follow Alkauskas, Yan and Van de Walle (Phys. Rev. B 90, 075202), on each method's anharmonic curves. All take HSE06's electron–phonon coupling with the bands within 26 meV of the edge, uncorrected for the cell's charge, and a point charge's Sommerfeld factor at HSE06's harmonic mean mass. That analysis is by our own code. There is no spin–orbit coupling, dispersion term, vibrational entropy or narrowing of the gap by vibrations.", "lab_check": {"result": "This kind missed most of the marks that were set before it was compared with measurements. Only its levels passed. The figures are HSE06's, mostly for Si, Ge and GaN, and no gate oxide or silicon nitride was checked.", "levels": "Passed in HSE06 and DD-r²SCAN, and missed in the other two. 55 of 57 were found, and missed by 0.13 eV on average (10% of the gap), and by up to 0.67. DD-r²SCAN's missed by 0.13, HISS's by 0.18 and r²SCAN's by 0.28. Differences within a host missed by 0.14 eV, which is 90% of their mean size, though those over 0.2 eV had the right sign in 93% of pairs. The only three in oxides (Ga₂O₃ and ZnO) were all about 0.4 eV too shallow (34 to 71% of their depth). HSE06's gaps of GaN and AlN are 8% too narrow, and the other hybrids' 5 to 16% too wide. Oxides' gaps may be further off.", "relaxation_energies": "Missed. 20 were too large by 0.17 eV on average (53% of the measured mean), as an offset and not a factor, and the other hybrids' were larger still. In GaN about 0.07 eV of that comes from how the measured ones are defined. Changes within a host were good to 28%, and those over 0.1 eV had the right sign in 96% of pairs. Ten phonon energies were 37% too low, largely as they leave out the ions beyond the cell.", "light": "Missed. All 16 energies were too low, by 0.45 eV on average (17%; DD-r²SCAN's missed by 12% and HISS's by 11%) and by up to 1.3 in ZnO, though changes over 0.2 eV within a host all had the right sign. Ten widths in GaN were within 11% on average, but their order was unreliable.", "cross_sections": "Missed badly. 30 of 44 got a value. The 16 that release under three times their relaxation energy were off by a median factor of 10, and by up to 10⁵. The other 14 were off by a median factor of about 6,000, and by up to 10¹⁰ or more, nearly all too low, as were all 7 at attractive centres.", "barriers": "Missed. The cross-sections' own had a value for only 11, which missed by 0.02 eV on average, or as much as their size. Of the 16 classical barriers on the curves, 8 were under 0.1 eV, and the rest were 0.12 to 2.3 eV. So a high barrier or a small cross-section here doesn't show that the real capture is slow."}, "known_error": "A random sample, of 69 levels of 25 defects, was repeated in HSE06 in a cell about twice as large, at one k-point. In gaps over 2 eV the levels moved by 0.3% of the gap on average, the relaxation energies by 1.5% of their mean and the barriers by 5% of theirs. In narrower gaps those were 1.3%, 7% and 27%, the last mostly in a few cases. Cross-sections typically moved under twofold, but at worst by over 10⁵ (in Ge). By the later, fuller set of those repeats, about one in nine distances between the minima, and one in seven Huang–Rhys factors, moved by 10% or more. Searching 26 crossings in all coordinates changed their barriers by about 20% of their mean, and lowered 5 by over 0.1 eV. In a small cell, VASP's HSE06 repeated 172 sums of the two relaxation energies to 0.3% of their mean in the wider gaps, and to 0.5% in the narrower. In one more it ended in another electronic state, and was 55% higher. A barrier that rests on an extended curve is rough. Searching 61 defects again, with three times the random moves, found a lower state at 7 of their 183 stable charges (4%).", "definitions": "Q is the mass-weighted distance along the straight line from the higher charge's minimum (x = 0) to the lower's (x = 1). A charge's relaxation energy is its energy at the other's structure above its own minimum. Its phonon energy is from the cell's curvature along Q about that minimum, and its Huang–Rhys factor counts the phonons in its relaxation. A barrier on the curves is the least classical energy at which the two states meet, with the carrier at its band's edge. Tunnelling or a crossing off the line can make a real activation energy far lower, and a repulsive centre's field adds to it. Marcus's is (released − λ)²/4λ, for the mean relaxation energy λ, where the two are within twofold. A capture is inverted if it releases more than the final charge's relaxation energy. Light's energies are vertical ones, between the level and that band's edge. They're given where they lie in the gap and both charges keep the carrier on the defect, and don't show that it glows. A width is at half height, for a Gaussian. It takes one vibration along the line for all those in the cell, and so is narrower than they would give wherever soft and stiff ones both take part. A cross-section is for direct capture by many phonons alone, into one final structure, and is the coefficient over √(3kT/m), with the density-of-states mass. It leaves out capture through excited or hydrogen-like states, other vibrations, Auger capture and light, so a real one can be far larger. The carrier is taken to be in its band, though many oxides trap holes by themselves. A host's atom between the sites, with an empty site beside it, has sometimes just swung aside by about 1 Å, with its bonds whole. A small v is a vacancy.", "notes_with_values_in_HSE06_unless_they_name_another_method": ["In this host HSE06 traps a hole with no defect, about 0.35 eV from its band's edge. So a defect binds one only by as much as its level is deeper than that.", "Some of these results are doubtful; see the notes after them."], "band_gap_eV": {"HSE06": 5.62, "DD-r²SCAN": 6.33, "HISS": 6.49, "r²SCAN": 4.47}, "level_above_valence_band_eV": {"HSE06": 0.44, "DD-r²SCAN": 0.86, "HISS": 0.97, "r²SCAN": -0.09}, "distance_between_the_minima_u½Å": {"HSE06": 3.27, "DD-r²SCAN": 3.24, "HISS": 3.36, "r²SCAN": 2.34}, "longest_move_of_an_atom_Å": {"HSE06": 0.15, "DD-r²SCAN": 0.15, "HISS": 0.16, "r²SCAN": 0.11}, "part_of_each_relaxation_energy_from_ions_beyond_the_cell_eV": 0.29, "states": [{"charge": 2, "net_spin_μB": 2, "structure_in_HSE06": "One Y lies on a 7-fold site of Hf, with 7 O at 2.21 to 2.37 Å. One Y lies on a 7-fold site of Zr, with 8 O at 2.15 to 2.83 Å. Those two atoms are 3.83 Å apart. Of the host's other atoms, these have drawn together: O–O from 2.73 to 1.44 Å. Of the host's other atoms, these have drawn apart: O–Zr from 2.16 to 3.25 Å.", "relaxation_is_a_rough_one_from_an_extended_curve_in": "HSE06, DD-r²SCAN and r²SCAN", "relaxation_energy_eV": {"HSE06": 0.98, "DD-r²SCAN": 1.14, "HISS": 1.31, "r²SCAN": 0.55}, "phonon_energy_meV": {"HSE06": 25, "DD-r²SCAN": 27, "HISS": 28, "r²SCAN": 22}, "Huang_Rhys_factor": {"HSE06": 31.0, "DD-r²SCAN": 35.0, "HISS": 40.0, "r²SCAN": 16.0}}, {"charge": 1, "net_spin_μB": 1, "structure_in_HSE06": "One Y lies on a 7-fold site of Hf, with 7 O at 2.20 to 2.38 Å. One Y lies on a 7-fold site of Zr, with 8 O at 2.15 to 2.88 Å. Those two atoms are 3.85 Å apart. Of the host's other atoms, these have drawn together: O–O from 2.73 to 1.45 Å. Of the host's other atoms, these have drawn apart: O–Zr from 2.16 to 3.19 Å.", "relaxation_energy_eV": {"HSE06": 1.27, "DD-r²SCAN": 1.35, "HISS": 1.46, "r²SCAN": 0.71}, "phonon_energy_meV": {"HSE06": 29, "DD-r²SCAN": 30, "HISS": 31, "r²SCAN": 31}, "Huang_Rhys_factor": {"HSE06": 38.0, "DD-r²SCAN": 39.0, "HISS": 42.0, "r²SCAN": 17.0}}], "electron_capture": {"reaction": "Y_Hf–Y_Zr(+2) + e⁻ → Y_Hf–Y_Zr(+1)", "centre": "attractive", "energy_released_eV": {"HSE06": 5.17, "DD-r²SCAN": 5.47, "HISS": 5.53, "r²SCAN": 4.56}, "barrier_rests_on_an_extended_curve_in": "HSE06, DD-r²SCAN, HISS and r²SCAN", "barrier_on_the_curves_eV": {"HSE06": "over 2.5", "DD-r²SCAN": "over 2.5", "HISS": "over 2.5", "r²SCAN": "over 2.5"}, "Marcus's_barrier_eV": {"HSE06": "over 2.5", "DD-r²SCAN": "over 2.5", "HISS": "over 2.5", "r²SCAN": "over 2.5"}, "emitted_light_eV": {"HSE06": 3.9, "DD-r²SCAN": 4.12, "HISS": 4.07, "r²SCAN": 3.85}, "its_width_at_0_K_eV": {"HSE06": 0.53, "DD-r²SCAN": 0.55, "HISS": 0.56, "r²SCAN": 0.4}, "doubts_on_the_cross_section": "In HSE06 the capture releases over three times its relaxation energy, where one vibration gives far too little, and other routes usually take over. An attractive centre often captures much faster through its hydrogen-like states.", "direct_multiphonon_cross_section_at_300_K_cm²": {"HSE06": "under 1e-24", "DD-r²SCAN": "under 1e-24", "HISS": "under 1e-24", "r²SCAN": "under 1e-24"}, "in_HSE06": {"coupling_eV_per_u½Å": 0.0059, "coupling_taken_at": "Y_Hf–Y_Zr(+2)", "Sommerfeld_factor_at_300_K": 18.0}}, "hole_capture": {"reaction": "Y_Hf–Y_Zr(+1) + h⁺ → Y_Hf–Y_Zr(+2)", "centre": "repulsive", "energy_released_eV": {"HSE06": 0.44, "DD-r²SCAN": 0.86, "HISS": 0.97, "r²SCAN": -0.09}, "barrier_rests_on_an_extended_curve_in": "DD-r²SCAN and r²SCAN", "barrier_on_the_curves_eV": {"HSE06": 0.09, "DD-r²SCAN": 0.02, "HISS": 0.03}, "Marcus's_barrier_eV": {"HSE06": 0.1, "DD-r²SCAN": 0.03, "HISS": 0.03, "r²SCAN": 0.21}, "absorbed_light_that_frees_the_carrier_eV": {"HSE06": 1.71, "DD-r²SCAN": 2.21, "HISS": 2.42, "r²SCAN": 0.62}, "direct_multiphonon_cross_section_at_300_K_cm²": {"HSE06": 3.7e-17, "DD-r²SCAN": 4.8e-16, "HISS": 3.5e-16, "r²SCAN": 1.4e-19}, "its_range_among_the_hybrids_in_decades": 1.1, "in_HSE06": {"coupling_eV_per_u½Å": 0.042, "coupling_taken_at": "Y_Hf–Y_Zr(+2)", "Sommerfeld_factor_at_300_K": 0.016, "coefficient_at_300_K_cm³_per_s": 2.8e-10, "cross_section_cm²": {"150 K": 3.6e-18, "450 K": 1.2e-16}, "its_activation_energy_near_300_K_eV": 0.08}}, "agreement_between_methods": {"the_level_lies": {"in the gap's lower half": "HSE06, DD-r²SCAN and HISS", "outside the gap": "r²SCAN"}, "the_lower_barrier_on_the_curves_is": {"the hole's": "HSE06, DD-r²SCAN, HISS and r²SCAN"}, "the_electron's_capture_is": {"inverted": "HSE06, DD-r²SCAN, HISS and r²SCAN"}, "the_hole's_capture_is": {"not inverted": "HSE06, DD-r²SCAN, HISS and r²SCAN"}, "range_of_λ_among_the_hybrids_as_percent_of_its_mean": 21}, "atoms_in_HSE06": {"orbital_that_takes_the_carrier": "By Löwdin's projections at x = 0.5 and one k-point, which can make like atoms differ, it has 58% on O13 (mostly p), 10% on O17 (mostly p) and 9% on O18 (mostly p), and 9% on the half of the atoms that is furthest from the defect.", "bonds_and_near_distances_that_change_most_Å_from_+2_to_+1": ["Hf1–O13 2.283 → 2.147", "Zr1–O13 2.255 → 2.119", "O14–Hf3 2.237 → 2.339", "Hf2–O13 2.109 → 2.007", "Zr1–O16 2.205 → 2.299", "Hf2–O20 2.125 → 2.215"], "columns": "atom | place at x = 0, in Å from the defect's middle | move to x = 1, in Å | moments at x = 0 and 1, in μB | Bader charges likewise", "nearest_atoms": ["Y1 | 1.41 -0.01 1.29 | 0.01 0.00 0.00 | 0.00 0.00 | 2.28 2.28", "Y2 | -1.41 0.01 -1.29 | -0.01 -0.01 0.00 | 0.01 0.01 | 2.29 2.28", "O1 | -0.54 1.74 -2.23 | 0.00 -0.01 0.01 | 0.00 0.00 | -1.36 -1.37", "O2 | 0.30 1.61 0.30 | 0.02 0.02 0.02 | 0.06 0.04 | -1.37 -1.38", "O3 | -0.10 -1.21 0.01 | 0.00 0.06 0.00 | 0.01 0.00 | -1.38 -1.38", "O4 | 3.24 1.03 0.49 | 0.01 0.00 0.00 | 0.00 0.00 | -1.38 -1.38", "O5 | -0.02 -1.15 2.63 | 0.02 -0.01 0.00 | 0.00 0.00 | -1.39 -1.39", "O6 | 2.05 1.00 3.22 | 0.00 -0.01 0.01 | 0.00 0.00 | -1.37 -1.37", "O7 | -2.58 -1.44 -2.60 | -0.01 0.00 -0.01 | 0.00 0.00 | -1.40 -1.40", "O8 | -3.25 1.07 -2.14 | 0.00 0.00 -0.01 | 0.01 0.00 | -1.36 -1.36", "O9 | 2.57 -1.48 -0.03 | 0.02 0.02 0.01 | 0.01 0.00 | -1.39 -1.40", "O10 | 0.17 -1.08 -2.61 | 0.00 -0.02 0.01 | 0.00 0.00 | -1.38 -1.39", "O11 | -2.75 -1.38 0.06 | 0.01 -0.04 -0.02 | 0.00 0.00 | -1.38 -1.39", "O12 | -2.25 1.15 0.61 | -0.03 0.00 -0.01 | 0.64 0.53 | -0.96 -1.05", "Hf1 | -1.23 -2.33 1.24 | 0.08 -0.06 -0.04 | 0.00 0.00 | 2.77 2.77", "Zr1 | 1.21 -2.36 -1.36 | -0.03 -0.04 0.09 | 0.00 0.00 | 2.74 2.75", "O13 | 0.51 -3.57 0.41 | 0.01 0.07 0.01 | 0.72 0.00 | -0.87 -1.36", "O14 | 5.96 -8.47 0.51 | 0.03 -0.03 -0.01 | 0.22 0.35 | -1.25 -1.17", "O15 | 1.13 -3.90 2.83 | 0.01 -0.06 0.10 | 0.02 0.00 | -0.72 -0.72", "O16 | 2.76 -1.37 -2.57 | 0.01 0.00 0.01 | 0.00 0.00 | -1.38 -1.38", "O17 | 3.07 -4.08 0.58 | 0.08 -0.01 -0.02 | 0.07 0.00 | -1.35 -1.38", "O18 | -1.95 -4.07 0.49 | -0.08 -0.03 0.02 | 0.08 0.00 | -1.33 -1.37", "Hf2 | 1.45 -5.30 1.16 | -0.06 0.13 -0.04 | 0.00 0.00 | 2.76 2.77", "O19 | 5.79 -3.42 0.50 | 0.03 0.01 0.00 | 0.00 0.00 | -1.38 -1.38", "Hf3 | 4.14 -7.42 1.28 | -0.05 0.04 0.02 | 0.01 0.01 | 2.79 2.78", "O20 | 2.77 -6.26 2.52 | -0.01 0.04 -0.01 | 0.00 0.00 | -1.39 -1.39"], "about_those_places": "The cell is periodic, and some of these atoms lie nearer to each other, or to the defect's middle, by their images in the next cell than by these places."}, "curves_in_HSE06": {"columns": "x | Q in u½Å | the cell's energy in eV above its own minimum, of Y_Hf–Y_Zr(+2) | of Y_Hf–Y_Zr(+1). Brackets mark a point that the curve leaves out, as one charge's electrons are changing their state there or before it, and a dash one that wasn't obtained.", "points": ["-1.73 | -5.67 | 2.602 | –", "-1.28 | -4.18 | 1.402 | –", "-0.84 | -2.76 | 0.605 | –", "-0.42 | -1.38 | 0.149 | (1.172)", "0.00 | 0.00 | 0.000 | 0.983", "0.25 | 0.82 | 0.050 | 0.562", "0.50 | 1.64 | 0.193 | 0.254", "0.75 | 2.46 | 0.403 | 0.065", "1.00 | 3.27 | (0.605) | 0.000", "1.37 | 4.48 | (0.788) | 0.148", "1.74 | 5.69 | – | 0.612", "2.10 | 6.89 | – | 1.414", "2.48 | 8.11 | – | 2.616"]}, "host_crystal": {"primitive_cell_Å": ["0.0000 5.0511 0.0000", "-0.0077 0.0000 5.0781", "5.2654 0.0000 -0.0080"], "supercell_matrix": [[-2, 1, -1], [1, -2, -1], [-1, -2, 1]], "nearest_image_Å": 12.5, "means_over_directions_in_r²SCAN": {"optical_permittivity": 4.88, "static_permittivity": 23.6, "mean_longitudinal_optical_phonon_meV": 83}, "masses_of_one_band_and_valley_in_HSE06": {"electron": {"density_of_states": 1.8, "harmonic_mean": 1.8}, "hole": {"density_of_states": 2.5, "harmonic_mean": 1.7}}}, "notes_on_the_results": {"notes_with_values_in_HSE06_unless_they_name_another_method": ["The search for starts, in HSE06 or r²SCAN, met a state well under its own lowest Y_Hf–Y_Zr(+2), at this charge or another, in which the host had rearranged further or another defect had formed. That state wasn't taken as a start.", "Y_Hf–Y_Zr(+1) is never the lowest charge (a negative U), by at least 0.06 eV: +2 and 0 are equal at 0.39 eV from the valence band's edge.", "The search for starts, in HSE06 or r²SCAN, met a state well under its own lowest Y_Hf–Y_Zr(+1), at this charge or another, in which the host had rearranged further or another defect had formed. That state wasn't taken as a start.", "In r²SCAN the level lies outside the gap, so one of the two charges would give up its carrier to a band.", "With no defect, this host traps two holes in HSE06 as an O–O bond, and this level is little deeper than that, if at all. "]}, "run_times": ["HSE06 relaxation and search for lower electronic states in our DFT code, 3 runs (144 atoms): 34 to 55 s each on one H100.", "HSE06 in our DFT code: both charges' relaxations, the points of both curves, and the searches for lower electronic states (144 atoms): 249 s on one H100.", "HSE06 relaxation of the perfect supercell, and band edges in the primitive cell, in our DFT code (144 atoms): 24 s on one H200.", "HSE06 electron–phonon couplings with the band edges in our DFT code (144 atoms): 220 s on one H100.", "DD-r²SCAN in our DFT code: both charges' relaxations, the points of both curves, and the searches for lower electronic states (144 atoms): 388 s on one H100.", "DD-r²SCAN relaxation of the perfect supercell, and band edges in the primitive cell, in our DFT code (144 atoms): 24 s on one H200.", "HISS in our DFT code: both charges' relaxations, the points of both curves, and the searches for lower electronic states (144 atoms): 362 s on one H100.", "HISS relaxation of the perfect supercell, and band edges in the primitive cell, in our DFT code (144 atoms): 34 s on one H200.", "r²SCAN in our DFT code: both charges' relaxations, the points of both curves, and the searches for lower electronic states (144 atoms): 1,665 s on 32 vCPUs (AMD EPYC 9755).", "r²SCAN relaxation of the perfect supercell, and band edges in the primitive cell, in our DFT code (144 atoms): 17 s on 32 vCPUs (AMD EPYC)."]}